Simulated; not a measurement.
{"material": "amorphous Si₆₈P₂₆Y₆ oxide", "family": "silicate glasses and oxynitrides", "design": {"base": "Si", "second": "P", "second_percent": 26, "third": "Y", "third_percent": 6, "fourth": null, "fourth_percent": 0, "nitrogen": 0}, "nominal_atomic_percent": {"O": 67.74, "P": 8.39, "Si": 21.94, "Y": 1.94}, "method": "One cell of this glass, which learned potentials quenched from the melt and DFT then relaxed. One cell's values scatter about the glass's. Springs kept the hot anions from pairing. So fast a quench leaves more disorder than a real glass has, and the composition may really crystallise or unmix. VASP then calculated the cells in r²SCAN+rVV10 at one k-point, without spin. A cell counts as relaxed if no force is over 0.15 eV/Å. A learned potential proposes how the ions follow a strain or a field, and directions in which it slides are pinned. That can leave one cell's modulus a fifth too high. The moduli are Voigt's averages, an upper bound. Neighbours are counted within 1.32 times the cation's usual distance to its three nearest anions, and their means are over the cations. The mean bond length averages each kind of bond's median. The formation energy is from the elements' crystals and molecules, whose runs had their own cutoff and k-meshes, with no correction. The electrons' responses are plain r²SCAN's. The spectrum is of independent electrons on a finer mesh, with the empty bands raised by HSE06's shift. Tauc's line is fitted where α is 30,000 to 200,000 per cm, and no gap is given where it ends well below the cells' lowest transitions. The index is at 633 nm, from ε∞ in a finite field, with that spectrum's dispersion.", "check_against_measurements": {"summary": "Against measurements on dense films and bulk glasses of oxides and oxynitrides, this method's mean error, and its root-mean-square error in a change, were: density 1% low and 5% (45 cases); Young's modulus 18% low and 21% (29 cases); index 1% high and 3% (34 cases); dielectric constant κ 3% low and 37% (76 cases); Tauc gap 13% low and 23% (31 cases, and 1 with no value). Over amorphous materials of all sorts, they were 1% high and 2% for 50 bond lengths, and 1% high and 13% for 53 coordination numbers. No formation energy or thermal conductivity was compared.", "properties": {"density": {"bar": "met", "least_change_taken_as_resolved": "12%"}, "Young's modulus": {"bar": "missed, with an error in a change of 21% (23% among films), against a bar of 11% and 64% for predicting no change", "least_change_taken_as_resolved": "26%"}, "refractive index": {"bar": "missed, with an error in a change of 4.1% among films, against a bar of 3.5% and 19% for predicting no change", "least_change_taken_as_resolved": "7%"}, "dielectric constant κ": {"bar": "missed, with an error in a change of 37% (45% among films), against a bar of 15% and 90% for predicting no change", "least_change_taken_as_resolved": "57%"}, "Tauc gap": {"bar": "missed, with an error in a change of 23%, against a bar of 9% and 39% for predicting no change", "least_change_taken_as_resolved": "26%"}, "mean bond length": {"bar": "missed, with an error in a change of 2.7% among films, against a bar of 2% and 22% for predicting no change", "least_change_taken_as_resolved": "4%"}, "mean coordination number": {"bar": "missed, with an error in a change of 13% (15% among films), against a bar of 10% and 69% for predicting no change", "least_change_taken_as_resolved": "17%"}}}, "atoms_in_the_cell": {"O": 65, "P": 8, "Si": 21, "Y": 2}, "density_g_per_cm3": 2.373, "youngs_modulus_gpa": 52.936, "mean_coordination": 4.129, "mean_bond_length_angstrom": 1.654, "formation_energy_ev_per_atom": -2.818, "bulk_modulus_gpa": 28.366, "shear_modulus_gpa": 22.261, "failures": [], "structure_from_the_learned_potential": {"cubic_cell_side_angstrom": 11.264, "positions_angstrom": {"O": [[9.509, 8.767, 9.919], [8.893, 8.244, 7.687], [6.679, 10.014, 5.402], [4.988, 3.027, 10.153], [2.597, 2.192, 5.597], [5.399, 9.032, 7.321], [3.768, 3.259, 1.171], [7.045, 5.058, 0.023], [3.4, 1.071, 10.809], [9.267, 1.42, 5.867], [1.242, 3.67, 1.54], [0.826, 8.54, 7.595], [4.267, 2.775, 7.666], [10.062, 6.286, 8.528], [3.766, 9.742, 5.668], [10.946, 9.347, 0.606], [8.834, 3.436, 3.219], [4.949, 10.82, 1.182], [6.521, 6.491, 6.646], [1.192, 7.996, 10.23], [5.398, 0.193, 7.392], [10.029, 11.134, 10.358], [0.193, 4.57, 9.489], [8.516, 9.97, 0.67], [9.338, 4.41, 0.955], [3.039, 7.675, 3.855], [2.777, 3.78, 3.616], [1.299, 11.161, 9.638], [6.74, 2.169, 8.345], [6.056, 4.637, 8.381], [3.758, 7.232, 6.615], [7.487, 6.82, 9.109], [7.248, 0.104, 3.135], [10.621, 0.148, 7.788], [0.419, 3.628, 4.95], [9.344, 9.996, 5.954], [6.51, 0.083, 9.935], [1.136, 1.043, 0.788], [8.06, 7.88, 5.312], [1.613, 2.974, 7.828], [8.023, 11.23, 7.796], [2.327, 3.368, 10.274], [1.339, 9.212, 5.043], [8.952, 4.343, 9.745], [5.015, 7.004, 8.718], [6.53, 6.255, 4.127], [1.534, 7.765, 1.619], [3.096, 10.117, 3.092], [11.22, 2.065, 9.612], [8.497, 5.401, 5.602], [10.416, 7.833, 5.693], [1.358, 6.637, 5.823], [10.313, 2.218, 1.619], [3.073, 5.725, 1.914], [1.149, 1.725, 3.307], [2.264, 9.966, 0.377], [4.114, 8.21, 1.55], [5.607, 9.478, 3.283], [9.994, 3.946, 7.528], [3.065, 4.667, 6.444], [3.222, 8.675, 8.621], [9.171, 6.525, 10.859], [5.175, 0.301, 4.72], [7.905, 2.29, 1.097], [2.067, 6.348, 8.319]], "P": [[10.1, 4.75, 8.753], [7.372, 6.362, 5.306], [8.991, 3.053, 1.787], [6.273, 10.695, 4.032], [9.127, 8.504, 6.224], [9.69, 9.786, 11.06], [4.378, 8.054, 7.786], [8.48, 5.154, 11.103]], "Si": [[5.517, 3.149, 8.631], [9.275, 0.181, 6.82], [2.983, 7.293, 2.268], [2.918, 3.101, 6.881], [6.639, 0.532, 8.425], [11.101, 0.491, 9.265], [0.708, 8.107, 6.018], [1.203, 8.744, 0.409], [2.859, 9.225, 4.425], [5.199, 10.445, 6.148], [3.644, 2.676, 10.937], [2.543, 6.113, 6.764], [2.08, 0.196, 11.058], [8.998, 7.349, 9.254], [1.069, 3.199, 9.308], [6.351, 6.174, 8.212], [1.755, 7.889, 8.749], [4.408, 9.712, 2.149], [2.735, 4.156, 2.059], [0.658, 2.173, 1.832], [1.681, 2.844, 4.399]], "Y": [[6.904, 0.291, 0.767], [9.605, 3.471, 5.325]]}}, "structure_relaxed_by_dft": {"cubic_cell_side_angstrom": 11.288, "positions_angstrom": {"O": [[9.513, 8.784, 9.967], [8.931, 8.274, 7.719], [6.687, 10.029, 5.418], [4.992, 3.032, 10.162], [2.588, 2.194, 5.602], [5.397, 9.037, 7.337], [3.777, 3.264, 1.168], [7.054, 5.038, 11.276], [3.418, 1.07, 10.839], [9.288, 1.429, 5.893], [1.255, 3.678, 1.535], [0.827, 8.555, 7.616], [4.276, 2.788, 7.669], [10.096, 6.313, 8.569], [3.776, 9.759, 5.681], [10.968, 9.359, 0.606], [8.894, 3.424, 3.215], [4.966, 10.834, 1.188], [6.538, 6.497, 6.66], [1.196, 8.022, 10.252], [5.41, 0.173, 7.433], [10.078, 11.142, 10.378], [0.2, 4.575, 9.503], [8.549, 10.022, 0.677], [9.335, 4.416, 0.948], [3.048, 7.695, 3.865], [2.774, 3.777, 3.618], [1.318, 11.189, 9.648], [6.746, 2.173, 8.35], [6.07, 4.643, 8.397], [3.76, 7.244, 6.629], [7.501, 6.844, 9.111], [7.244, 0.1, 3.159], [10.643, 0.131, 7.804], [0.406, 3.628, 4.953], [9.343, 10.02, 5.976], [6.548, 0.11, 9.976], [1.141, 1.047, 0.773], [8.081, 7.893, 5.356], [1.623, 2.984, 7.841], [8.039, 11.258, 7.82], [2.328, 3.357, 10.295], [1.345, 9.232, 5.056], [8.989, 4.359, 9.757], [5.022, 7.008, 8.725], [6.523, 6.325, 4.141], [1.546, 7.784, 1.622], [3.103, 10.135, 3.097], [11.242, 2.064, 9.614], [8.484, 5.407, 5.577], [10.437, 7.869, 5.72], [1.358, 6.657, 5.833], [10.347, 2.24, 1.576], [3.077, 5.737, 1.926], [1.139, 1.733, 3.301], [2.267, 9.99, 0.38], [4.128, 8.224, 1.562], [5.606, 9.507, 3.306], [10.026, 3.999, 7.531], [3.058, 4.676, 6.448], [3.231, 8.678, 8.638], [9.165, 6.53, 10.888], [5.184, 0.302, 4.754], [7.934, 2.284, 1.113], [2.067, 6.357, 8.334]], "P": [[10.136, 4.777, 8.772], [7.372, 6.39, 5.314], [9.026, 3.056, 1.78], [6.271, 10.72, 4.058], [9.148, 8.527, 6.256], [9.718, 9.813, 11.09], [4.381, 8.056, 7.802], [8.487, 5.154, 11.111]], "Si": [[5.524, 3.156, 8.641], [9.294, 0.18, 6.843], [2.991, 7.305, 2.277], [2.922, 3.106, 6.884], [6.658, 0.535, 8.453], [11.138, 0.485, 9.277], [0.71, 8.13, 6.034], [1.207, 8.766, 0.413], [2.867, 9.246, 4.437], [5.21, 10.451, 6.182], [3.653, 2.679, 10.956], [2.542, 6.123, 6.774], [2.094, 0.195, 11.075], [9.013, 7.371, 9.285], [1.074, 3.2, 9.321], [6.365, 6.181, 8.227], [1.757, 7.901, 8.77], [4.419, 9.728, 2.158], [2.748, 4.164, 2.062], [0.666, 2.179, 1.818], [1.673, 2.844, 4.401]], "Y": [[6.923, 0.297, 0.785], [9.617, 3.483, 5.34]]}}, "run_times": ["melt and quench on the learned potential PET-MAD-S 1.6 (with VASP's single points, to correct its pressure), 6 runs (96 to 100 atoms): 3,367 to 5,491 s each on 4 vCPUs (Intel Xeon).", "r²SCAN+rVV10 relaxation in VASP, 6 runs (96 to 100 atoms): 203 to 877 s each on 16 vCPUs (AMD EPYC, Intel Xeon).", "r²SCAN response to a field in VASP, 4 runs (96 to 100 atoms): 947 to 1,595 s each on 16 vCPUs (AMD EPYC, Intel Xeon).", "r²SCAN response to a field in VASP (again, by damped steps, as the Born charges had missed their sum rule), 4 runs (96 to 100 atoms): 988 to 3,371 s each on 16 vCPUs (AMD EPYC, Intel Xeon).", "r²SCAN+rVV10 force constants in VASP, 4 runs (96 to 100 atoms): 430 to 1,077 s each on 16 vCPUs (AMD EPYC, Intel Xeon).", "r²SCAN+rVV10 elastic constants in VASP, 6 runs (96 to 100 atoms): 886 to 1,231 s each on 16 vCPUs (AMD EPYC, Intel Xeon).", "HSE06 levels in VASP, 4 runs (96 to 100 atoms): 172 to 301 s each on 16 vCPUs (AMD EPYC).", "r²SCAN optical spectrum in VASP, 4 runs (96 to 100 atoms): 576 to 932 s each on 16 vCPUs (AMD EPYC)."]}